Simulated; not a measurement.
{"formula": "Cu", "space_group": "Im-3m", "property": "Bader charges", "method": {"name": "r²SCAN, with Bader's analysis of the density", "program": "our DFT code", "known_error": "In our tests on over 100 crystals, our DFT code's and VASP's mean charges of an element differed by 0.01 e in the median, and by about 0.3 e at most, in perchlorates, where our DFT code's match a calculation with all the electrons."}, "notes": ["A Bader charge is not an oxidation state: in a salt it's usually smaller, and in an alloy it also counts how the atoms share the space.", "Our own script averages the atoms' charges, and gives any maximum of the density on a bond between two like atoms of a non-metal or metalloid to those atoms.", "Electrons between the atoms, as in an electride, count as an atom's unless the density has a maximum there."], "caution": "The crystal's structure or ground state is in some doubt; see the notes after the results.", "values": {"mean_charges_e": {"Cu": 0.0}, "mean_basin_volumes_Å3": {"Cu": 11.5}}, "structure": {"cell": {"a": 2.842}, "sites": [["Cu", "2a", 0, 0, 0]], "relaxed_in": "r²SCAN", "starting_structure": "a calculated one from the Open Quantum Materials Database"}, "ground_state": {"method": "r²SCAN", "program": "our DFT code", "energy_above_hull_meV_per_atom": 35, "magnetic_order": "none"}, "notes_on_the_results": {"notes": ["The remaining notes are on the crystal's structure and ground state.", "Another structure of this formula, a measured one (COD 9013014) in space group Fm-3m, lies 35 meV per atom below the crystal."]}, "run_times": {"this_property": ["Our DFT code, r²SCAN single point with Bader charges (1 atom, 27×27×27 k-mesh): 7 s on 4 vCPUs (Intel Xeon)."]}}